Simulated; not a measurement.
{"formula": "AgPtAuF6", "space_group": "P-31c", "property": "large polarons", "method": {"name": "r²SCAN, by Fröhlich's model and Feynman's solution of it, from the band masses, the Born charges and the vibrations at Γ", "program": "dft", "known_error": "In our tests on six simple semiconductors and halides, the electrons' coupling lay within 20% of the value that follows from measurements in five (listed by Devreese, arXiv:cond-mat/0004497) and was half of it in CuCl (whose measured phonon we took from memory), and holes, edges of d or f bands and compounds of Pb, Bi or Po weren't tested."}, "notes": ["The values leave out spin–orbit coupling.", "The remaining notes are on the crystal's structure and ground state.", "r²SCAN puts Cu's and Ag's filled d levels too high, so such a compound's gap is typically 1 to 2 eV too narrow, and can close.", "With spin–orbit coupling a gap in r²SCAN is usually too narrow, so it needn't be nearer the real one than the gap without."], "structure": {"cell": {"a": 6.089, "c": 8.23}, "sites": [["Ag", "2c", "1/3", "2/3", 0.25], ["Pt", "2d", "2/3", "1/3", 0.25], ["Au", "2b", 0, 0, 0], ["F", "12i", 0.0604, 0.3932, 0.6245]], "relaxed_in": "r²SCAN", "starting_structure": "a calculated one from the Alexandria database"}, "values": {"electron_frohlich_coupling": null, "electron_polaron_binding_meV": null, "electron_polaron_mass_m_e": null, "hole_frohlich_coupling": null, "hole_polaron_binding_meV": null, "hole_polaron_mass_m_e": null, "mean_longitudinal_polar_phonon_meV": null}, "ground_state": {"method": "r²SCAN", "program": "dft", "energy_above_hull_meV_per_atom": 93, "magnetic_order": "none"}, "notes_on_the_results": {"notes": ["A vibration at Γ is imaginary, at 27i cm⁻¹, so the crystal would distort. That vibration's kinetic energy is 29% F, 28% Au, 26% Pt and 17% Ag. The model can't be solved with that vibration. ε∞, which doesn't depend on the vibrations, is 4.51."]}, "run_times": {"this_property": ["r²SCAN DFPT Γ-point phonons, permittivity and Born charges with their ground state (18 atoms, 81 k-points, further k-points of its own for the field's response): 2.0 min on 16 vCPUs (Intel Xeon).", "r²SCAN DFPT Γ-point phonons with their ground state (18 atoms, 384 k-points): 2.2 min on 16 vCPUs (Intel Xeon).", "r²SCAN single point with band energies (18 atoms, 48 k-points, bands at 56 k-points): 5 s on 16 vCPUs (AMD EPYC).", "r²SCAN single point with band energies, 4 runs (18 atoms, 48 k-points): from 19 s (bands at 6 k-points) to 23 s (bands at 12 k-points) on 4 vCPUs (Intel Xeon), summing to 80 s.", "Together these used 74 vCPU-minutes."]}}